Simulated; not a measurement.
{"formula": "C", "space_group": "Fd-3m", "property": "the optical frequencies, with the atoms that move in each", "method": {"name": "lattice dynamics at Γ, starting from the crystal as relaxed in HSE06+D3", "program": "our DFT code", "run_in": "HSE06+D3", "as_run": ["Our DFT code calculated the vibrations at Γ by perturbation theory in HSE06+D3, for the relaxed crystal."], "in_general": "The harmonic frequencies at the zone centre of the primitive cell are calculated in the ground state's own method and magnetic order, for a metal or an insulator. They leave out the longitudinal shift, anharmonicity and the rest of the zone, so they can't show that a crystal is stable. Against 15 or more crystals' measurements, r²SCAN's and HSE06's highest frequency was typically 2 or 3% off, more if soft. Our DFT code gives the force constants, or VASP the forces on displaced atoms, from which our own scripts take them. The scripts impose the crystal's symmetry and the acoustic sum rule, and find the modes."}, "notes": ["Our DFT code calculated the vibrations at Γ by perturbation theory in HSE06+D3, for the relaxed crystal."], "structure": {"origin_choice": 2, "cell": {"a": 3.533}, "sites": [["C", "8a", 0.125, 0.125, 0.125]], "relaxed_in": "HSE06+D3", "starting_structure": "a measured one from the Crystallography Open Database"}, "values": {"lowest_optical_vibration_at_Γ_in_cm⁻¹": 1386, "highest_vibration_at_Γ_without_the_longitudinal_shift_in_cm⁻¹": 1386}, "notes_on_the_results": {"notes": ["Optical vibrations at Γ in cm⁻¹: 1386 (×3).", "The root mean square of all the frequencies at Γ, with the three acoustic ones as zero, is 980 cm⁻¹."]}, "run_times": {"this_calculation": ["Our DFT code, HSE06+D3 DFPT Γ-point phonons with their ground state (2 atoms, 9×9×9 k-mesh): 15 s on 16 vCPUs (Intel Xeon)."]}}